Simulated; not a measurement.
{"formula": "Zr6CrSb2", "space_group": "P-62m", "property": "electric field gradients and quadrupole couplings", "method": {"name": "r²SCAN", "program": "dft", "known_error": "In our tests on 74 crystals, none a known magnet or with a U, 83 quadrupole couplings lay typically 10% from the measured ones, but small ones can be far off, and in four salts with nearly degenerate d orbitals Fe's Mössbauer splittings were mostly 1.6 to 3 times too large."}, "notes": ["The gradients are for atoms at rest. Vzz is the tensor's principal value of largest size. A coupling is the size of eQVzz/h, for the isotope's tabulated quadrupole moment Q (Stone, IAEA, INDC(NDS)-0833, 2021). A site's number counts its element's sites in the structure's order.", "Spin–orbit coupling is left out, which can move the gradients at and beside Sb. In our tests it moved some heavy elements' by next to nothing, and Bi's in Bi₂Se₃ by over half.", "The remaining notes are on the crystal's structure and ground state.", "r²SCAN puts the magnetic metals Cr, Fe and Co too low in energy beside many of their compounds, so one that has been made can seem unstable, most of all where that element is among its competing phases.", "r²SCAN can give a metal moments that are too large, or that the real one lacks, and can choose the wrong order."], "caution": "Some of these results are doubtful; see the notes after them.", "structure": {"cell": {"a": 7.783, "c": 3.766}, "sites": [["Zr", "3f", 0.4016, 0, 0], ["Zr", "3g", 0.7559, 0, 0.5], ["Cr", "1a", 0, 0, 0], ["Sb", "2d", "1/3", "2/3", 0.5]], "relaxed_in": "r²SCAN", "starting_structure": "a calculated one from the Alexandria database"}, "values": {"sites": {"Zr1": {"Vzz_1e21_V_per_m2": -6.12, "asymmetry": 0.76, "isotope": "91Zr", "quadrupole_coupling_size_MHz": 26.1, "highest_NQR_line_MHz": 7.17}, "Zr2": {"Vzz_1e21_V_per_m2": 1.39, "asymmetry": 0.48, "isotope": "91Zr", "quadrupole_coupling_size_MHz": 5.94, "highest_NQR_line_MHz": 1.71}, "Cr": {"Vzz_1e21_V_per_m2": 5.02, "asymmetry": 0.03, "isotope": "53Cr", "quadrupole_coupling_size_MHz": 18.2, "highest_NQR_line_MHz": 9.1}, "Sb": {"Vzz_1e21_V_per_m2": 2.06, "asymmetry": 0.08, "Vzz_axis": "along c", "isotope": "121Sb", "quadrupole_coupling_size_MHz": 27.0, "highest_NQR_line_MHz": 8.09}}}, "ground_state": {"method": "r²SCAN", "program": "dft", "energy_above_hull_meV_per_atom": 28, "magnetic_order": "antiferromagnetic", "kind_of_order_is_decided_in_this_method": false}, "notes_on_the_results": {"notes": ["By Löwdin's projections, Sb's p orbital along the axis of Vzz holds 1.24 electrons, and the two across it 1.27 each on average. These counts move charge from anions to cations, so they compare only between sites with like neighbours, and to about 0.03 electron. In our tests an imbalance of under 0.2 electron followed the gradient poorly.", "At Zr1, Zr2 and Cr, a coarser mesh of k-points may change the gradient by up to a quarter, or by 0.04 × 10²¹ V/m² where it is small.", "The gradients are those of the magnetic state, whose order, uneven filling of the orbitals or slight distortion can give a site a gradient or an asymmetry that the structure's symmetry forbids. Where it makes a site's atoms differ, the largest is given. Vzz runs from +1.19 to +1.39 at Zr2. An NQR line leaves out the hyperfine field of that order, which would split it.", "The remaining notes are on the crystal's structure and ground state.", "The magnetic order is undecided, since the lowest states are too close to rank with confidence."]}, "run_times": {"this_property": ["r²SCAN single point with electric field gradients, 2 runs (18 atoms, spin-polarised): 74 s (240 k-points) and 2.2 min (504 k-points) on 16 vCPUs (AMD EPYC).", "r²SCAN single point (18 atoms, 312 k-points, spin-polarised): 2.0 min on 16 vCPUs (AMD EPYC).", "Together these used 88 vCPU-minutes."]}}